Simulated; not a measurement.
{"property": "capture of carriers at a defect's level", "host": "monoclinic ZrO₂", "formula": "ZrO2", "space_group": "P2_1/c", "defect": "Y on a site of Zr", "symbol": "Y_Zr", "level": "(+1/0)", "method": "Every value is calculated by DFT, and not measured, in our plane-wave PAW DFT code. Each is under its method's name: the screened hybrid HSE06; DD-r²SCAN, which is r²SCAN with a share of 1/ε∞ = 0.206 of unscreened exact exchange; the middle-range hybrid HISS; or plain r²SCAN, whose gap is too narrow. The cell has 144 sites, on r²SCAN's lattice, with one mean-value k-point and smooth cutoffs centred on 510 eV (HSE06 and HISS) and 540 eV (DD-r²SCAN and r²SCAN). Each charge's start came from a search of many sites, shapes and spins in r²SCAN and HSE06, on an earlier build. HSE06 relaxed those starts. To find two states that a downhill path joins, one charge's structure is then given the other charge and relaxed. Each method relaxed both states at those spins, and followed each along the line through the minima, with closed shells kept unpolarised. Lower electronic states were searched for at both minima's structures, and not at the other points. The points take a looser SCF tolerance than the default, which moved a test's energy by under 0.2 meV. Where the carrier leaves its orbital on the defect, the difference of the two curves is extended as a straight line. Levels have Kumagai and Oba's correction (Phys. Rev. B 89, 195205), and count from that method's own band edges. The ions beyond the cell are added, as a second vibration that a point charge displaces, to the relaxation energies, Huang–Rhys factors, light, barriers and cross-sections. Cross-sections follow Alkauskas, Yan and Van de Walle (Phys. Rev. B 90, 075202), on each method's anharmonic curves. All take HSE06's electron–phonon coupling with the bands within 26 meV of the edge, uncorrected for the cell's charge, and a point charge's Sommerfeld factor at HSE06's harmonic mean mass. That analysis is by our own code. There is no spin–orbit coupling, dispersion term, vibrational entropy or narrowing of the gap by vibrations.", "lab_check": {"result": "This kind missed most of the marks that were set before it was compared with measurements. Only its levels passed. The figures are HSE06's, mostly for Si, Ge and GaN, and no gate oxide or silicon nitride was checked.", "levels": "Passed in HSE06 and DD-r²SCAN, and missed in the other two. 55 of 57 were found, and missed by 0.13 eV on average (10% of the gap), and by up to 0.67. DD-r²SCAN's missed by 0.13, HISS's by 0.18 and r²SCAN's by 0.28. Differences within a host missed by 0.14 eV, which is 90% of their mean size, though those over 0.2 eV had the right sign in 93% of pairs. The only three in oxides (Ga₂O₃ and ZnO) were all about 0.4 eV too shallow (34 to 71% of their depth). HSE06's gaps of GaN and AlN are 8% too narrow, and the other hybrids' 5 to 16% too wide. Oxides' gaps may be further off.", "relaxation_energies": "Missed. 20 were too large by 0.17 eV on average (53% of the measured mean), as an offset and not a factor, and the other hybrids' were larger still. In GaN about 0.07 eV of that comes from how the measured ones are defined. Changes within a host were good to 28%, and those over 0.1 eV had the right sign in 96% of pairs. Ten phonon energies were 37% too low, largely as they leave out the ions beyond the cell.", "light": "Missed. All 16 energies were too low, by 0.45 eV on average (17%; DD-r²SCAN's missed by 12% and HISS's by 11%) and by up to 1.3 in ZnO, though changes over 0.2 eV within a host all had the right sign. Ten widths in GaN were within 11% on average, but their order was unreliable.", "cross_sections": "Missed badly. 30 of 44 got a value. The 16 that release under three times their relaxation energy were off by a median factor of 10, and by up to 10⁵. The other 14 were off by a median factor of about 6,000, and by up to 10¹⁰ or more, nearly all too low, as were all 7 at attractive centres.", "barriers": "Missed. The cross-sections' own had a value for only 11, which missed by 0.02 eV on average, or as much as their size. Of the 16 classical barriers on the curves, 8 were under 0.1 eV, and the rest were 0.12 to 2.3 eV. So a high barrier or a small cross-section here doesn't show that the real capture is slow."}, "known_error": "A random sample, of 69 levels of 25 defects, was repeated in HSE06 in a cell about twice as large, at one k-point. In gaps over 2 eV the levels moved by 0.3% of the gap on average, the relaxation energies by 1.5% of their mean and the barriers by 5% of theirs. In narrower gaps those were 1.3%, 7% and 27%, the last mostly in a few cases. Cross-sections typically moved under twofold, but at worst by over 10⁵ (in Ge). By the later, fuller set of those repeats, about one in nine distances between the minima, and one in seven Huang–Rhys factors, moved by 10% or more. Searching 26 crossings in all coordinates changed their barriers by about 20% of their mean, and lowered 5 by over 0.1 eV. In a small cell, VASP's HSE06 repeated 172 sums of the two relaxation energies to 0.3% of their mean in the wider gaps, and to 0.5% in the narrower. In one more it ended in another electronic state, and was 55% higher. A barrier that rests on an extended curve is rough. Searching 61 defects again, with three times the random moves, found a lower state at 7 of their 183 stable charges (4%).", "definitions": "Q is the mass-weighted distance along the straight line from the higher charge's minimum (x = 0) to the lower's (x = 1). A charge's relaxation energy is its energy at the other's structure above its own minimum. Its phonon energy is from the cell's curvature along Q about that minimum, and its Huang–Rhys factor counts the phonons in its relaxation. A barrier on the curves is the least classical energy at which the two states meet, with the carrier at its band's edge. Tunnelling or a crossing off the line can make a real activation energy far lower, and a repulsive centre's field adds to it. Marcus's is (released − λ)²/4λ, for the mean relaxation energy λ, where the two are within twofold. A capture is inverted if it releases more than the final charge's relaxation energy. Light's energies are vertical ones, between the level and that band's edge. They're given where they lie in the gap and both charges keep the carrier on the defect, and don't show that it glows. A width is at half height, for a Gaussian. It takes one vibration along the line for all those in the cell, and so is narrower than they would give wherever soft and stiff ones both take part. A cross-section is for direct capture by many phonons alone, into one final structure, and is the coefficient over √(3kT/m), with the density-of-states mass. It leaves out capture through excited or hydrogen-like states, other vibrations, Auger capture and light, so a real one can be far larger. The carrier is taken to be in its band, though many oxides trap holes by themselves. A host's atom between the sites, with an empty site beside it, has sometimes just swung aside by about 1 Å, with its bonds whole. A small v is a vacancy.", "notes_with_values_in_HSE06_unless_they_name_another_method": ["In this host HSE06 traps a hole with no defect, about 0.18 eV from its band's edge. So a defect binds one only by as much as its level is deeper than that.", "Some of these results are doubtful; see the notes after them."], "band_gap_eV": {"HSE06": 5.29, "DD-r²SCAN": 6.01, "HISS": 6.14, "r²SCAN": 4.15}, "level_above_valence_band_eV": {"HSE06": 0.27, "DD-r²SCAN": 0.66, "HISS": 0.75}, "distance_between_the_minima_u½Å": {"HSE06": 2.45, "DD-r²SCAN": 2.57, "HISS": 2.69}, "longest_move_of_an_atom_Å": {"HSE06": 0.15, "DD-r²SCAN": 0.16, "HISS": 0.17}, "part_of_each_relaxation_energy_from_ions_beyond_the_cell_eV": 0.27, "states": [{"charge": 1, "net_spin_μB": 2, "structure_in_HSE06": "One Y lies on a 7-fold site of Zr, with 7 O at 2.17 to 2.36 Å.", "relaxation_is_a_rough_one_from_an_extended_curve_in": "HSE06, DD-r²SCAN and HISS", "relaxation_energy_eV": {"HSE06": 1.07, "DD-r²SCAN": 1.11, "HISS": 1.27}, "phonon_energy_meV": {"HSE06": 32, "DD-r²SCAN": 34, "HISS": 35}, "Huang_Rhys_factor": {"HSE06": 28.0, "DD-r²SCAN": 28.0, "HISS": 32.0}}, {"charge": 0, "net_spin_μB": 1, "structure_in_HSE06": "One Y lies on a 7-fold site of Zr, with 7 O at 2.17 to 2.37 Å.", "relaxation_energy_eV": {"HSE06": 1.21, "DD-r²SCAN": 1.3, "HISS": 1.43}, "phonon_energy_meV": {"HSE06": 37, "DD-r²SCAN": 37, "HISS": 38}, "Huang_Rhys_factor": {"HSE06": 28.0, "DD-r²SCAN": 31.0, "HISS": 34.0}}], "electron_capture": {"reaction": "Y_Zr(+1) + e⁻ → Y_Zr(0)", "centre": "attractive", "energy_released_eV": {"HSE06": 5.02, "DD-r²SCAN": 5.35, "HISS": 5.39}, "barrier_rests_on_an_extended_curve_in": "HSE06, DD-r²SCAN and HISS", "barrier_on_the_curves_eV": {"HSE06": "over 2.5", "DD-r²SCAN": "over 2.5", "HISS": "over 2.5"}, "Marcus's_barrier_eV": {"HSE06": "over 2.5", "DD-r²SCAN": "over 2.5", "HISS": "over 2.5"}, "emitted_light_eV": {"HSE06": 3.82, "DD-r²SCAN": 4.05, "HISS": 3.96}, "its_width_at_0_K_eV": {"HSE06": 0.58, "DD-r²SCAN": 0.58, "HISS": 0.6}, "doubts_on_the_cross_section": "In HSE06 the capture releases over three times its relaxation energy, where one vibration gives far too little, and other routes usually take over. An attractive centre often captures much faster through its hydrogen-like states.", "direct_multiphonon_cross_section_at_300_K_cm²": {"HSE06": "under 1e-24", "DD-r²SCAN": "under 1e-24", "HISS": "under 1e-24"}, "in_HSE06": {"coupling_eV_per_u½Å": 0.015, "coupling_taken_at": "Y_Zr(+1)", "Sommerfeld_factor_at_300_K": 9.7}}, "hole_capture": {"reaction": "Y_Zr(0) + h⁺ → Y_Zr(+1)", "centre": "neutral", "energy_released_eV": {"HSE06": 0.27, "DD-r²SCAN": 0.66, "HISS": 0.75}, "barrier_rests_on_an_extended_curve_in": "HSE06, DD-r²SCAN and HISS", "barrier_on_the_curves_eV": {"DD-r²SCAN": 0.05, "HISS": 0.06}, "Marcus's_barrier_eV": {"HSE06": 0.17, "DD-r²SCAN": 0.06, "HISS": 0.07}, "absorbed_light_that_frees_the_carrier_eV": {"HSE06": 1.47, "DD-r²SCAN": 1.96, "HISS": 2.18}, "doubts_on_the_cross_section": "A value over 1.3e-14 cm² passes what s-wave scattering allows at 300 K, so it only shows that the capture is very fast.", "direct_multiphonon_cross_section_at_300_K_cm²": {"HSE06": 5.2e-16, "DD-r²SCAN": 3.7e-14, "HISS": 2.5e-14}, "its_range_among_the_hybrids_in_decades": 1.9, "in_HSE06": {"coupling_eV_per_u½Å": 0.096, "coupling_taken_at": "Y_Zr(+1)", "Sommerfeld_factor_at_300_K": 1.0, "coefficient_at_300_K_cm³_per_s": 3.3e-09, "cross_section_cm²": {"150 K": 6.2e-17, "450 K": 1.6e-15}, "its_activation_energy_near_300_K_eV": 0.08}}, "agreement_between_methods": {"the_level_lies": {"in the gap's lower half": "HSE06, DD-r²SCAN and HISS"}, "the_lower_barrier_on_the_curves_is": {"the hole's": "HSE06, DD-r²SCAN and HISS"}, "the_electron's_capture_is": {"inverted": "HSE06, DD-r²SCAN and HISS"}, "the_hole's_capture_is": {"not inverted": "HSE06, DD-r²SCAN and HISS"}, "range_of_λ_among_the_hybrids_as_percent_of_its_mean": 17}, "atoms_in_HSE06": {"orbital_that_takes_the_carrier": "By Löwdin's projections at x = 0.25 and one k-point, which can make like atoms differ, it has 63% on O10 (mostly p), 7% on O12 (mostly p) and 5% on O14 (mostly p), and 21% on the half of the atoms that is furthest from the defect.", "bonds_and_near_distances_that_change_most_Å_from_+1_to_0": ["Zr1–O10 2.207 → 2.063", "Zr3–O10 2.255 → 2.140", "Zr1–O3 2.096 → 2.205", "O10–Zr2 2.167 → 2.061", "O13–Zr2 2.185 → 2.270", "O11–Zr2 2.078 → 2.158"], "columns": "atom | place at x = 0, in Å from the defect's middle | move to x = 1, in Å | moments at x = 0 and 1, in μB | Bader charges likewise", "nearest_atoms": ["Y1 | 0.00 0.00 0.00 | 0.01 -0.01 -0.01 | 0.01 0.01 | 2.27 2.27", "O1 | 1.21 1.66 -0.69 | 0.01 0.00 0.00 | 0.03 0.03 | -1.34 -1.34", "O2 | 1.84 -1.14 0.41 | 0.01 0.02 0.01 | 0.01 0.00 | -1.35 -1.35", "O3 | -0.74 -1.51 -1.45 | 0.00 -0.01 -0.01 | 0.00 0.00 | -1.39 -1.40", "O4 | -1.57 1.24 1.12 | 0.00 0.00 -0.01 | 0.01 0.01 | -1.40 -1.40", "O5 | -1.16 -1.55 1.29 | 0.01 0.00 0.00 | 0.00 0.00 | -1.39 -1.39", "O6 | -1.18 1.15 -1.66 | 0.01 0.00 0.00 | 0.00 0.00 | -1.40 -1.40", "O7 | 0.88 0.79 2.04 | 0.00 0.00 0.00 | 0.77 0.77 | -0.85 -0.85", "O8 | 2.12 -1.90 -2.31 | 0.01 0.03 0.03 | 0.03 0.00 | -1.33 -1.35", "Zr1 | 0.34 -2.91 -2.56 | 0.08 -0.09 -0.04 | 0.00 0.00 | 2.73 2.73", "O9 | 1.21 -3.73 -0.79 | -0.01 0.04 0.07 | 0.04 0.00 | -1.32 -1.34", "O10 | 1.73 -4.44 -3.35 | -0.08 -0.05 0.00 | 0.73 0.00 | -0.87 -1.34", "O11 | 4.95 -6.75 -4.02 | -0.04 0.03 0.01 | 0.00 0.00 | -1.38 -1.39", "O12 | 2.05 -3.67 -5.87 | 0.01 0.01 -0.09 | 0.07 0.00 | -1.31 -1.34", "Zr2 | 3.48 -5.67 -3.02 | -0.14 0.06 -0.01 | 0.00 0.00 | 2.72 2.73", "Zr3 | 0.85 -5.22 -5.27 | 0.03 0.06 0.05 | 0.00 0.00 | 2.73 2.73", "O13 | 4.51 -6.68 -1.38 | -0.02 0.02 0.01 | 0.00 0.00 | -1.39 -1.39", "O14 | 2.13 -7.00 -2.28 | 0.02 -0.09 -0.01 | 0.05 0.00 | -1.32 -1.34"]}, "curves_in_HSE06": {"columns": "x | Q in u½Å | the cell's energy in eV above its own minimum, of Y_Zr(+1) | of Y_Zr(0). Brackets mark a point that the curve leaves out, as one charge's electrons are changing their state there or before it, and a dash one that wasn't obtained.", "points": ["-1.78 | -4.37 | 2.602 | –", "-1.32 | -3.23 | 1.402 | –", "-0.87 | -2.14 | 0.607 | –", "-0.46 | -1.13 | 0.164 | (1.271)", "0.00 | 0.00 | 0.000 | 0.937", "0.25 | 0.61 | 0.043 | 0.535", "0.50 | 1.22 | (0.153) | 0.241", "0.75 | 1.84 | (0.259) | 0.061", "1.00 | 2.45 | (0.291) | 0.000", "1.38 | 3.38 | (0.440) | 0.147", "1.76 | 4.32 | (0.878) | 0.610", "2.15 | 5.26 | – | 1.411", "2.54 | 6.22 | – | 2.613"]}, "host_crystal": {"primitive_cell_Å": ["5.1534 0.0000 -0.0098", "0.0000 5.2249 0.0000", "-0.8617 0.0000 5.2606"], "supercell_matrix": [[-1, -2, -1], [1, -2, 1], [-2, 1, 1]], "nearest_image_Å": 12.5, "means_over_directions_in_r²SCAN": {"optical_permittivity": 4.86, "static_permittivity": 20.1, "mean_longitudinal_optical_phonon_meV": 87}, "masses_of_one_band_and_valley_in_HSE06": {"electron": {"density_of_states": 3.1, "harmonic_mean": 1.4}, "hole": {"density_of_states": 3.3, "harmonic_mean": 2.6}}}, "notes_on_the_results": {"notes_with_values_in_HSE06_unless_they_name_another_method": ["This Y_Zr(+1) lies 0.08 eV above the lowest that was found at that charge, and so is metastable. The level between the two charges' lowest states is at 0.34 eV from the valence band's edge.", "The search for starts, in HSE06 or r²SCAN, met a state well under its own lowest Y_Zr(+1), at this charge or another, in which the host had rearranged further or another defect had formed. That state wasn't taken as a start.", "The search for starts, in HSE06 or r²SCAN, met a state well under its own lowest Y_Zr(0), at this charge or another, in which the host had rearranged further or another defect had formed. That state wasn't taken as a start.", "In r²SCAN a carrier spread over the cell on relaxing, so there are no values.", "With no defect, this host traps two holes in HSE06 as an O–O bond, and this level is little deeper than that, if at all. "]}, "run_times": ["HSE06 relaxation and search for lower electronic states in our DFT code, 4 runs (144 atoms): 31 to 48 s each on one H100.", "HSE06 in our DFT code: both charges' relaxations, the points of both curves, and the searches for lower electronic states (144 atoms): 227 s on one H100.", "HSE06 relaxation of the perfect supercell, and band edges in the primitive cell, in our DFT code (144 atoms): 16 s on one H200.", "HSE06 electron–phonon couplings with the band edges in our DFT code (144 atoms): 102 s on one H100.", "DD-r²SCAN in our DFT code: both charges' relaxations, the points of both curves, and the searches for lower electronic states (144 atoms): 322 s on one H100.", "DD-r²SCAN relaxation of the perfect supercell, and band edges in the primitive cell, in our DFT code (144 atoms): 24 s on one H200.", "HISS in our DFT code: both charges' relaxations, the points of both curves, and the searches for lower electronic states (144 atoms): 301 s on one H100.", "HISS relaxation of the perfect supercell, and band edges in the primitive cell, in our DFT code (144 atoms): 33 s on one H200.", "r²SCAN in our DFT code: both charges' relaxations, the points of both curves, and the searches for lower electronic states (144 atoms): 1,262 s on 32 vCPUs (AMD EPYC 9755).", "r²SCAN relaxation of the perfect supercell, and band edges in the primitive cell, in our DFT code (144 atoms): 12 s on 32 vCPUs (AMD EPYC)."]}